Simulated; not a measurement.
{"series": "On surfaces of ZrF₄, a metal atom takes 4 NMe₂ in exchange for the surface's halide", "what_changes": "the face or the site", "about": "These values are gathered from the members' own records, and the series may have further members that aren't given here. A pair of members is compared in the methods that have both. The methods disagree on it if two put it in opposite orders, each by more than any stated margin, and it's otherwise too close to tell if one is within that margin. Signs are counted likewise. A percentage is null where the mean size is within the margin. Agreement between methods doesn't show that they're right.", "quantities": [{"quantity": "the energy to take up the last ligand from its acid, in eV", "methods_and_checks": ["A model of a step in thermal atomic layer etching. Materials and reagents are varied systematically, so this pair needn't be a known or workable etch. Each value is the energy of its equation's right side less the left, so a large positive one is a very unfavourable step. What isn't in square brackets is a gas. Each gas is the one written molecule, though some would condense or form dimers, as those of Al and Ga do strongly. Plane-wave PAW DFT, with no zero-point terms. Learned potentials proposed the structures, r²SCAN+rVV10 converged them, and any other method is a single point on those. RPBE has no dispersion term, so can put a state that dispersion binds, as it does a large adsorbed molecule, far too high. This sort missed our check against the temperatures at which chlorosilanes and TiCl₄ begin to etch fluoride powders, which tests only an order. Over 17 cases, the energy of an atom's whole removal from one flat face in r²SCAN+rVV10 put 28 of 38 like pairs (74%) in the measured order, where the mark was 75% and chance gives 50%. Those cases rest on seven slabs, and no other ligand or sort of surface was tested. With two or more ligands on the atom, one search alone can miss a far lower form. "], "members": [{"member": "amorphous ZrF₄", "note": "[Zr with 3 NMe₂] + HNMe₂ → [Zr with 4 NMe₂] + HF. With 3 NMe₂, the Zr atom has moved 2.7 Å from its site. With 4 NMe₂, the Zr atom has moved 3.0 Å from its site. NMe₂ is dimethylamide. By a learned potential, the surface with 3 NMe₂ on its Zr atom and 3 F fewer is metastable by about 0.8 eV. Its own record lists a doubt.", "r²SCAN+rVV10": 1.72, "HSE06-D3(BJ)": 1.82, "rev-vdW-DF2": 1.84, "ωB97M-V": 1.68}, {"member": "β-ZrF₄(-111)", "note": "[Zr with 3 NMe₂] + HNMe₂ → [Zr with 4 NMe₂] + HF. With 3 NMe₂, the Zr atom has moved 2.7 Å from its site, and is already partly removed. With 4 NMe₂, the Zr atom has moved 2.6 Å from its site, and is already partly removed. NMe₂ is dimethylamide. By a learned potential, the surface with 3 NMe₂ on its Zr atom and 3 F fewer is metastable by about 0.8 eV.", "r²SCAN+rVV10": 1.38, "HSE06-D3(BJ)": 1.13, "rev-vdW-DF2": 1.2, "RPBE": 1.76, "ωB97M-V": 1.3}, {"member": "β-ZrF₄(100)", "note": "[Zr with 3 NMe₂] + HNMe₂ → [Zr with 4 NMe₂] + HF. With 3 NMe₂, the Zr atom has moved 2.7 Å from its site, and is already partly removed. With 4 NMe₂, the Zr atom has moved 2.7 Å from its site, and is already partly removed. NMe₂ is dimethylamide. By a learned potential, the surface with 4 NMe₂ on its Zr atom and 4 F fewer is metastable by about 0.2 eV.", "r²SCAN+rVV10": 1.2, "HSE06-D3(BJ)": 1.12, "rev-vdW-DF2": 1.18, "RPBE": 1.82, "ωB97M-V": 1.14}, {"member": "β-ZrF₄(100) with one added ZrF₄ unit", "note": "[Zr with 3 NMe₂] + HNMe₂ → [Zr with 4 NMe₂] + HF. It starts from a rebuilt surface, 0.06 eV below the prepared one in r²SCAN+rVV10, in which the Zr atom has 6 F as neighbours. HSE06-D3(BJ), rev-vdW-DF2 and above all RPBE put the prepared surface below the rebuilt one, which shifts their values wherever only one side is rebuilt. With 3 NMe₂, the Zr atom has moved 2.3 Å from its place in the rebuilt surface, and is already partly removed. With 4 NMe₂, the Zr atom has moved 2.8 Å from its place in the rebuilt surface, and is already partly removed. NMe₂ is dimethylamide.", "r²SCAN+rVV10": 1.46, "HSE06-D3(BJ)": 1.35, "rev-vdW-DF2": 1.41, "RPBE": 1.97}]}, {"quantity": "the energy for the atom to leave with its ligands, in eV", "methods_and_checks": ["A model of a step in thermal atomic layer etching. Materials and reagents are varied systematically, so this pair needn't be a known or workable etch. Each value is the energy of its equation's right side less the left, so a large positive one is a very unfavourable step. What isn't in square brackets is a gas. Each gas is the one written molecule, though some would condense or form dimers, as those of Al and Ga do strongly. Plane-wave PAW DFT, with no zero-point terms. Learned potentials proposed the structures, r²SCAN+rVV10 converged them, and any other method is a single point on those. RPBE has no dispersion term, so can put a state that dispersion binds, as it does a large adsorbed molecule, far too high. This sort missed our check against the temperatures at which chlorosilanes and TiCl₄ begin to etch fluoride powders, which tests only an order. Over 17 cases, the energy of an atom's whole removal from one flat face in r²SCAN+rVV10 put 28 of 38 like pairs (74%) in the measured order, where the mark was 75% and chance gives 50%. Those cases rest on seven slabs, and no other ligand or sort of surface was tested. With two or more ligands on the atom, one search alone can miss a far lower form. "], "members": [{"member": "amorphous ZrF₄", "note": "[Zr with 4 NMe₂] → [vacancy] + Zr(NMe₂)₄. With 4 NMe₂, the Zr atom has moved 3.0 Å from its site. Its own record lists a doubt.", "r²SCAN+rVV10": 2.96, "HSE06-D3(BJ)": 2.67, "rev-vdW-DF2": 2.25, "ωB97M-V": 3.02}, {"member": "β-ZrF₄(-111)", "note": "[Zr with 4 NMe₂] → [vacancy] + Zr(NMe₂)₄. With 4 NMe₂, the Zr atom has moved 2.6 Å from its site, and is already partly removed. By a learned potential, the surface with 4 NMe₂ on its Zr atom and 4 F fewer is metastable by about 0.3 eV.", "r²SCAN+rVV10": 2.78, "HSE06-D3(BJ)": 2.76, "rev-vdW-DF2": 2.25, "RPBE": -0.47, "ωB97M-V": 2.81}, {"member": "β-ZrF₄(100)", "note": "[Zr with 4 NMe₂] → [vacancy] + Zr(NMe₂)₄. With 4 NMe₂, the Zr atom has moved 2.7 Å from its site, and is already partly removed. By a learned potential, the surface with 4 NMe₂ on its Zr atom and 4 F fewer is metastable by about 0.2 eV.", "r²SCAN+rVV10": 3.61, "HSE06-D3(BJ)": 3.31, "rev-vdW-DF2": 2.83, "RPBE": -0.24, "ωB97M-V": 3.73}, {"member": "β-ZrF₄(100) with one added ZrF₄ unit", "note": "[Zr with 4 NMe₂] → [vacancy] + Zr(NMe₂)₄. It starts from a rebuilt surface, 0.06 eV below the prepared one in r²SCAN+rVV10, in which the Zr atom has 6 F as neighbours. HSE06-D3(BJ), rev-vdW-DF2 and above all RPBE put the prepared surface below the rebuilt one, which shifts their values wherever only one side is rebuilt. With 4 NMe₂, the Zr atom has moved 2.8 Å from its place in the rebuilt surface, and is already partly removed.", "r²SCAN+rVV10": 3.25, "HSE06-D3(BJ)": 2.94, "rev-vdW-DF2": 2.47, "RPBE": -0.43, "ωB97M-V": 3.24}]}, {"quantity": "the energy of the whole removal from this site, in eV", "methods_and_checks": ["A model of a step in thermal atomic layer etching. Materials and reagents are varied systematically, so this pair needn't be a known or workable etch. Each value is the energy of its equation's right side less the left, so a large positive one is a very unfavourable step. What isn't in square brackets is a gas. Each gas is the one written molecule, though some would condense or form dimers, as those of Al and Ga do strongly. Plane-wave PAW DFT, with no zero-point terms. Learned potentials proposed the structures, r²SCAN+rVV10 converged them, and any other method is a single point on those. RPBE has no dispersion term, so can put a state that dispersion binds, as it does a large adsorbed molecule, far too high. This sort missed our check against the temperatures at which chlorosilanes and TiCl₄ begin to etch fluoride powders, which tests only an order. Over 17 cases, the energy of an atom's whole removal from one flat face in r²SCAN+rVV10 put 28 of 38 like pairs (74%) in the measured order, where the mark was 75% and chance gives 50%. Those cases rest on seven slabs, and no other ligand or sort of surface was tested. With two or more ligands on the atom, one search alone can miss a far lower form. "], "members": [{"member": "amorphous ZrF₄", "note": "[surface] + 4 HNMe₂ → [vacancy] + Zr(NMe₂)₄ + 4 HF. Its own record lists a doubt.", "r²SCAN+rVV10": 7.89, "HSE06-D3(BJ)": 7.36, "rev-vdW-DF2": 7.09, "RPBE": 6.67, "ωB97M-V": 7.9}, {"member": "β-ZrF₄(-111)", "note": "[surface] + 4 HNMe₂ → [vacancy] + Zr(NMe₂)₄ + 4 HF.", "r²SCAN+rVV10": 7.66, "HSE06-D3(BJ)": 7.05, "rev-vdW-DF2": 6.73, "RPBE": 5.86, "ωB97M-V": 7.67}, {"member": "β-ZrF₄(100)", "note": "[surface] + 4 HNMe₂ → [vacancy] + Zr(NMe₂)₄ + 4 HF.", "r²SCAN+rVV10": 8.37, "HSE06-D3(BJ)": 7.73, "rev-vdW-DF2": 7.27, "RPBE": 5.99, "ωB97M-V": 8.42}, {"member": "β-ZrF₄(100) with one added ZrF₄ unit", "note": "[surface] + 4 HNMe₂ → [vacancy] + Zr(NMe₂)₄ + 4 HF. It starts from a rebuilt surface, 0.06 eV below the prepared one in r²SCAN+rVV10, in which the Zr atom has 6 F as neighbours. HSE06-D3(BJ), rev-vdW-DF2 and above all RPBE put the prepared surface below the rebuilt one, which shifts their values wherever only one side is rebuilt.", "r²SCAN+rVV10": 7.02, "HSE06-D3(BJ)": 6.17, "rev-vdW-DF2": 5.92, "ωB97M-V": 7.04}]}, {"quantity": "the energy to take up the last ligand from another reagent, in eV", "methods_and_checks": ["A model of a step in thermal atomic layer etching. Materials and reagents are varied systematically, so this pair needn't be a known or workable etch. Each value is the energy of its equation's right side less the left, so a large positive one is a very unfavourable step. What isn't in square brackets is a gas. Each gas is the one written molecule, though some would condense or form dimers, as those of Al and Ga do strongly. Plane-wave PAW DFT, with no zero-point terms. Learned potentials proposed the structures, r²SCAN+rVV10 converged them, and any other method is a single point on those. RPBE has no dispersion term, so can put a state that dispersion binds, as it does a large adsorbed molecule, far too high. This sort missed our check against the temperatures at which chlorosilanes and TiCl₄ begin to etch fluoride powders, which tests only an order. Over 17 cases, the energy of an atom's whole removal from one flat face in r²SCAN+rVV10 put 28 of 38 like pairs (74%) in the measured order, where the mark was 75% and chance gives 50%. Those cases rest on seven slabs, and no other ligand or sort of surface was tested. With two or more ligands on the atom, one search alone can miss a far lower form. "], "members": [{"member": "amorphous ZrF₄", "note": "[Zr with 3 NMe₂] + Ga(NMe₂)₃ → [Zr with 4 NMe₂] + GaF(NMe₂)₂. With 3 NMe₂, the Zr atom has moved 2.7 Å from its site. With 4 NMe₂, the Zr atom has moved 3.0 Å from its site. By a learned potential, the surface with 3 NMe₂ on its Zr atom and 3 F fewer is metastable by about 0.8 eV. Its own record lists a doubt.", "r²SCAN+rVV10": 0.99, "HSE06-D3(BJ)": 1.14, "rev-vdW-DF2": 1.15, "ωB97M-V": 0.98}, {"member": "β-ZrF₄(-111)", "note": "[Zr with 3 NMe₂] + Ga(NMe₂)₃ → [Zr with 4 NMe₂] + GaF(NMe₂)₂. With 3 NMe₂, the Zr atom has moved 2.7 Å from its site, and is already partly removed. With 4 NMe₂, the Zr atom has moved 2.6 Å from its site, and is already partly removed. By a learned potential, the surface with 3 NMe₂ on its Zr atom and 3 F fewer is metastable by about 0.8 eV.", "HSE06-D3(BJ)": 0.44, "rev-vdW-DF2": 0.5, "RPBE": 0.85, "ωB97M-V": 0.61}, {"member": "β-ZrF₄(100)", "note": "[Zr with 3 NMe₂] + Ga(NMe₂)₃ → [Zr with 4 NMe₂] + GaF(NMe₂)₂. With 3 NMe₂, the Zr atom has moved 2.7 Å from its site, and is already partly removed. With 4 NMe₂, the Zr atom has moved 2.7 Å from its site, and is already partly removed. By a learned potential, the surface with 4 NMe₂ on its Zr atom and 4 F fewer is metastable by about 0.2 eV.", "r²SCAN+rVV10": 0.47, "HSE06-D3(BJ)": 0.44, "rev-vdW-DF2": 0.49, "RPBE": 0.91, "ωB97M-V": 0.44}, {"member": "β-ZrF₄(100) with one added ZrF₄ unit", "note": "[Zr with 3 NMe₂] + Ga(NMe₂)₃ → [Zr with 4 NMe₂] + GaF(NMe₂)₂. It starts from a rebuilt surface, 0.06 eV below the prepared one in r²SCAN+rVV10, in which the Zr atom has 6 F as neighbours. HSE06-D3(BJ), rev-vdW-DF2 and above all RPBE put the prepared surface below the rebuilt one, which shifts their values wherever only one side is rebuilt. With 3 NMe₂, the Zr atom has moved 2.3 Å from its place in the rebuilt surface, and is already partly removed. With 4 NMe₂, the Zr atom has moved 2.8 Å from its place in the rebuilt surface, and is already partly removed.", "r²SCAN+rVV10": 0.73, "HSE06-D3(BJ)": 0.66, "rev-vdW-DF2": 0.72, "RPBE": 1.06}]}, {"quantity": "the energy of the whole removal from this site by that reagent, in eV", "methods_and_checks": ["A model of a step in thermal atomic layer etching. Materials and reagents are varied systematically, so this pair needn't be a known or workable etch. Each value is the energy of its equation's right side less the left, so a large positive one is a very unfavourable step. What isn't in square brackets is a gas. Each gas is the one written molecule, though some would condense or form dimers, as those of Al and Ga do strongly. Plane-wave PAW DFT, with no zero-point terms. Learned potentials proposed the structures, r²SCAN+rVV10 converged them, and any other method is a single point on those. RPBE has no dispersion term, so can put a state that dispersion binds, as it does a large adsorbed molecule, far too high. This sort missed our check against the temperatures at which chlorosilanes and TiCl₄ begin to etch fluoride powders, which tests only an order. Over 17 cases, the energy of an atom's whole removal from one flat face in r²SCAN+rVV10 put 28 of 38 like pairs (74%) in the measured order, where the mark was 75% and chance gives 50%. Those cases rest on seven slabs, and no other ligand or sort of surface was tested. With two or more ligands on the atom, one search alone can miss a far lower form. "], "members": [{"member": "amorphous ZrF₄", "note": "[surface] + 4 Ga(NMe₂)₃ → [vacancy] + Zr(NMe₂)₄ + 4 GaF(NMe₂)₂. Its own record lists a doubt.", "r²SCAN+rVV10": 4.95, "HSE06-D3(BJ)": 4.63, "rev-vdW-DF2": 4.33, "ωB97M-V": 5.11}, {"member": "β-ZrF₄(-111)", "note": "[surface] + 4 Ga(NMe₂)₃ → [vacancy] + Zr(NMe₂)₄ + 4 GaF(NMe₂)₂.", "r²SCAN+rVV10": 4.72, "HSE06-D3(BJ)": 4.31, "rev-vdW-DF2": 3.96, "RPBE": 2.21, "ωB97M-V": 4.88}, {"member": "β-ZrF₄(100)", "note": "[surface] + 4 Ga(NMe₂)₃ → [vacancy] + Zr(NMe₂)₄ + 4 GaF(NMe₂)₂.", "r²SCAN+rVV10": 5.42, "HSE06-D3(BJ)": 5.0, "rev-vdW-DF2": 4.5, "RPBE": 2.34, "ωB97M-V": 5.63}, {"member": "β-ZrF₄(100) with one added ZrF₄ unit", "note": "[surface] + 4 Ga(NMe₂)₃ → [vacancy] + Zr(NMe₂)₄ + 4 GaF(NMe₂)₂. It starts from a rebuilt surface, 0.06 eV below the prepared one in r²SCAN+rVV10, in which the Zr atom has 6 F as neighbours. HSE06-D3(BJ), rev-vdW-DF2 and above all RPBE put the prepared surface below the rebuilt one, which shifts their values wherever only one side is rebuilt.", "r²SCAN+rVV10": 4.07, "HSE06-D3(BJ)": 3.43, "rev-vdW-DF2": 3.15, "ωB97M-V": 4.25}]}]}